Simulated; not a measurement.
{"series": "Ions by the loss of X from Sn(OH)2X, in the gas", "what_changes": "the ligand X", "about": "These values are gathered from the members' own records, and the series may have further members that aren't given here. A pair of members is compared in the methods that have both. The methods disagree on it if two put it in opposite orders, each by more than any stated margin, and it's otherwise too close to tell if one is within that margin. Signs are counted likewise. A percentage is null where the mean size is within the margin. Agreement between methods doesn't show that they're right.", "quantities": [{"quantity": "the threshold at 0 K of dissociative attachment, with the electron on what is lost, in eV", "methods_and_checks": ["A threshold is the least energy that an electron has to bring for the parts at rest, with no barrier or resonance calculated, and a negative one means that the step gives out energy. Single points in PySCF, in a triple-zeta basis with diffuse functions (quadruple zeta for CCSD(T)), on ωB97X-D3(BJ) structures, with a shared spin–orbit shift and, unless the value is vertical, zero-point energy. A member may never have been made. Each ion has the lowest form that any start reached. Other isomers weren't searched for, and may lie lower. Thresholds of attachment aren't checked against measurements."], "members": [{"member": "e⁻ + SnH(OH)2 → Sn(OH)2 + H⁻ (X = H)", "ωB97M-V": 0.15, "PBE0-D3(BJ)": 0.34, "r²SCAN-D4": 0.34, "B2GP-PLYP-D3(BJ)": 0.26, "CCSD(T)": 0.15}, {"member": "e⁻ + SnMe(OH)2 → Sn(OH)2 + CH3⁻ (X = Me)", "ωB97M-V": 0.74, "PBE0-D3(BJ)": 0.9, "r²SCAN-D4": 0.87, "B2GP-PLYP-D3(BJ)": 0.73, "CCSD(T)": 0.68}, {"member": "e⁻ + SnF(OH)2 → Sn(OH)2 + F⁻ (X = F)", "ωB97M-V": -0.46, "PBE0-D3(BJ)": -0.34, "r²SCAN-D4": -0.21, "B2GP-PLYP-D3(BJ)": -0.57, "CCSD(T)": -0.49}, {"member": "e⁻ + SnCl(OH)2 → Sn(OH)2 + Cl⁻ (X = Cl)", "ωB97M-V": -1.77, "PBE0-D3(BJ)": -1.6, "r²SCAN-D4": -1.55, "B2GP-PLYP-D3(BJ)": -1.79, "CCSD(T)": -1.78}, {"member": "e⁻ + Sn(OH)3 → Sn(OH)2 + OH⁻ (X = OH, hydroxo)", "ωB97M-V": 0.06, "PBE0-D3(BJ)": 0.2, "r²SCAN-D4": 0.26, "B2GP-PLYP-D3(BJ)": -0.04, "CCSD(T)": -0.01}], "agreement": {"margin": 0.05, "all methods": {"on_each_member's_sign": {"agree": 4, "disagree": 0, "too_close_to_tell": 1}, "on_each_pair's_order": {"agree": 10, "disagree": 0}}, "PBE0-D3(BJ) against ωB97M-V": {"on_each_member's_sign": {"agree": 5, "disagree": 0}, "on_each_pair's_order": {"agree": 10, "disagree": 0}, "mean_difference": 0.156, "mean_absolute_difference_as_percent_of_the_mean_size": 24.5, "mean_absolute_difference_in_changes_between_members_as_percent_of_their_mean_size": 3.0}, "r²SCAN-D4 against ωB97M-V": {"on_each_member's_sign": {"agree": 5, "disagree": 0}, "on_each_pair's_order": {"agree": 10, "disagree": 0}, "mean_difference": 0.198, "mean_absolute_difference_as_percent_of_the_mean_size": 31.1, "mean_absolute_difference_in_changes_between_members_as_percent_of_their_mean_size": 4.8}, "B2GP-PLYP-D3(BJ) against ωB97M-V": {"on_each_member's_sign": {"agree": 4, "disagree": 0, "too_close_to_tell": 1}, "on_each_pair's_order": {"agree": 10, "disagree": 0}, "mean_difference": -0.026, "mean_absolute_difference_as_percent_of_the_mean_size": 11.0, "mean_absolute_difference_in_changes_between_members_as_percent_of_their_mean_size": 9.4}, "CCSD(T) against ωB97M-V": {"on_each_member's_sign": {"agree": 4, "disagree": 0, "too_close_to_tell": 1}, "on_each_pair's_order": {"agree": 10, "disagree": 0}, "mean_difference": -0.034, "mean_absolute_difference_as_percent_of_the_mean_size": 5.3, "mean_absolute_difference_in_changes_between_members_as_percent_of_their_mean_size": 3.4}}}, {"quantity": "the threshold at 0 K of dissociative ionisation, in eV", "methods_and_checks": ["A threshold is the least energy that an electron has to bring for the parts at rest, with no barrier or resonance calculated, and a negative one means that the step gives out energy. Single points in PySCF, in a triple-zeta basis with diffuse functions (quadruple zeta for CCSD(T)), on ωB97X-D3(BJ) structures, with a shared spin–orbit shift and, unless the value is vertical, zero-point energy. A member may never have been made. Each ion has the lowest form that any start reached. Other isomers weren't searched for, and may lie lower. The check that follows covers only the members that are marked as within it. On 16 measured thresholds of dissociative ionisation (of halomethanes, three hydrides and three carbonyls), ωB97M-V is off by a mean of 0.25 eV (2.1%), which passes the limit of 3% that was set beforehand, as do its trends."], "members": [{"member": "e⁻ + SnH(OH)2 → Sn(OH)2⁺ + H + 2 e⁻ (X = H)", "ωB97M-V": 10.38, "PBE0-D3(BJ)": 10.25, "r²SCAN-D4": 10.28, "B2GP-PLYP-D3(BJ)": 10.27, "CCSD(T)": 10.43}, {"member": "e⁻ + SnMe(OH)2 → Sn(OH)2⁺ + CH3 + 2 e⁻ (X = Me)", "ωB97M-V": 10.26, "PBE0-D3(BJ)": 10.16, "r²SCAN-D4": 10.01, "B2GP-PLYP-D3(BJ)": 10.18, "CCSD(T)": 10.3}, {"member": "e⁻ + SnF(OH)2 → Sn(OH)2⁺ + F + 2 e⁻ (X = F)", "ωB97M-V": 12.35, "PBE0-D3(BJ)": 12.2, "r²SCAN-D4": 12.34, "B2GP-PLYP-D3(BJ)": 12.29, "CCSD(T)": 12.43}, {"member": "e⁻ + SnCl(OH)2 → Sn(OH)2⁺ + Cl + 2 e⁻ (X = Cl)", "ωB97M-V": 11.29, "PBE0-D3(BJ)": 11.25, "r²SCAN-D4": 11.29, "B2GP-PLYP-D3(BJ)": 11.22, "CCSD(T)": 11.31}, {"member": "e⁻ + Sn(OH)3 → Sn(OH)2⁺ + OH + 2 e⁻ (X = OH, hydroxo)", "ωB97M-V": 11.24, "PBE0-D3(BJ)": 11.1, "r²SCAN-D4": 11.14, "B2GP-PLYP-D3(BJ)": 11.2, "CCSD(T)": 11.34}], "agreement": {"margin": 0.05, "all methods": {"on_each_member's_sign": {"agree": 5, "disagree": 0}, "on_each_pair's_order": {"agree": 9, "disagree": 0, "too_close_to_tell": 1}}, "PBE0-D3(BJ) against ωB97M-V": {"on_each_member's_sign": {"agree": 5, "disagree": 0}, "on_each_pair's_order": {"agree": 9, "disagree": 0, "too_close_to_tell": 1}, "mean_difference": -0.112, "mean_absolute_difference_as_percent_of_the_mean_size": 1.0, "mean_absolute_difference_in_changes_between_members_as_percent_of_their_mean_size": 5.1}, "r²SCAN-D4 against ωB97M-V": {"on_each_member's_sign": {"agree": 5, "disagree": 0}, "on_each_pair's_order": {"agree": 9, "disagree": 0, "too_close_to_tell": 1}, "mean_difference": -0.092, "mean_absolute_difference_as_percent_of_the_mean_size": 0.8, "mean_absolute_difference_in_changes_between_members_as_percent_of_their_mean_size": 11.6}, "B2GP-PLYP-D3(BJ) against ωB97M-V": {"on_each_member's_sign": {"agree": 5, "disagree": 0}, "on_each_pair's_order": {"agree": 9, "disagree": 0, "too_close_to_tell": 1}, "mean_difference": -0.072, "mean_absolute_difference_as_percent_of_the_mean_size": 0.6, "mean_absolute_difference_in_changes_between_members_as_percent_of_their_mean_size": 3.1}, "CCSD(T) against ωB97M-V": {"on_each_member's_sign": {"agree": 5, "disagree": 0}, "on_each_pair's_order": {"agree": 9, "disagree": 0, "too_close_to_tell": 1}, "mean_difference": 0.058, "mean_absolute_difference_as_percent_of_the_mean_size": 0.5, "mean_absolute_difference_in_changes_between_members_as_percent_of_their_mean_size": 3.9}}}, {"quantity": "the threshold at 0 K of dissociative attachment, with the electron on what remains, in eV", "methods_and_checks": ["A threshold is the least energy that an electron has to bring for the parts at rest, with no barrier or resonance calculated, and a negative one means that the step gives out energy. Single points in PySCF, in a triple-zeta basis with diffuse functions (quadruple zeta for CCSD(T)), on ωB97X-D3(BJ) structures, with a shared spin–orbit shift and, unless the value is vertical, zero-point energy. A member may never have been made. Each ion has the lowest form that any start reached. Other isomers weren't searched for, and may lie lower. Thresholds of attachment aren't checked against measurements."], "members": [{"member": "e⁻ + SnH(OH)2 → Sn(OH)2⁻ + H (X = H)", "ωB97M-V": 0.4, "PBE0-D3(BJ)": 0.35, "r²SCAN-D4": 0.41, "B2GP-PLYP-D3(BJ)": 0.29, "CCSD(T)": 0.34}, {"member": "e⁻ + SnMe(OH)2 → Sn(OH)2⁻ + CH3 (X = Me)", "ωB97M-V": 0.28, "PBE0-D3(BJ)": 0.26, "r²SCAN-D4": 0.14, "B2GP-PLYP-D3(BJ)": 0.2, "CCSD(T)": 0.21}, {"member": "e⁻ + SnF(OH)2 → Sn(OH)2⁻ + F (X = F)", "ωB97M-V": 2.36, "PBE0-D3(BJ)": 2.31, "r²SCAN-D4": 2.47, "B2GP-PLYP-D3(BJ)": 2.3, "CCSD(T)": 2.33}, {"member": "e⁻ + SnCl(OH)2 → Sn(OH)2⁻ + Cl (X = Cl)", "ωB97M-V": 1.3, "PBE0-D3(BJ)": 1.35, "r²SCAN-D4": 1.42, "B2GP-PLYP-D3(BJ)": 1.23, "CCSD(T)": 1.21}, {"member": "e⁻ + Sn(OH)3 → Sn(OH)2⁻ + OH (X = OH, hydroxo)", "ωB97M-V": 1.25, "PBE0-D3(BJ)": 1.21, "r²SCAN-D4": 1.27, "B2GP-PLYP-D3(BJ)": 1.22, "CCSD(T)": 1.25}], "agreement": {"margin": 0.05, "all methods": {"on_each_member's_sign": {"agree": 5, "disagree": 0}, "on_each_pair's_order": {"agree": 9, "disagree": 0, "too_close_to_tell": 1}}, "PBE0-D3(BJ) against ωB97M-V": {"on_each_member's_sign": {"agree": 5, "disagree": 0}, "on_each_pair's_order": {"agree": 9, "disagree": 0, "too_close_to_tell": 1}, "mean_difference": -0.022, "mean_absolute_difference_as_percent_of_the_mean_size": 3.8, "mean_absolute_difference_in_changes_between_members_as_percent_of_their_mean_size": 4.5}, "r²SCAN-D4 against ωB97M-V": {"on_each_member's_sign": {"agree": 5, "disagree": 0}, "on_each_pair's_order": {"agree": 9, "disagree": 0, "too_close_to_tell": 1}, "mean_difference": 0.024, "mean_absolute_difference_as_percent_of_the_mean_size": 7.2, "mean_absolute_difference_in_changes_between_members_as_percent_of_their_mean_size": 12.3}, "B2GP-PLYP-D3(BJ) against ωB97M-V": {"on_each_member's_sign": {"agree": 5, "disagree": 0}, "on_each_pair's_order": {"agree": 9, "disagree": 0, "too_close_to_tell": 1}, "mean_difference": -0.07, "mean_absolute_difference_as_percent_of_the_mean_size": 6.3, "mean_absolute_difference_in_changes_between_members_as_percent_of_their_mean_size": 3.6}, "CCSD(T) against ωB97M-V": {"on_each_member's_sign": {"agree": 5, "disagree": 0}, "on_each_pair's_order": {"agree": 9, "disagree": 0, "too_close_to_tell": 1}, "mean_difference": -0.05, "mean_absolute_difference_as_percent_of_the_mean_size": 4.5, "mean_absolute_difference_in_changes_between_members_as_percent_of_their_mean_size": 4.3}}}]}